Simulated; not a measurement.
{"material": "amorphous Ga₀.₈Nb₀.₂O₁.₇ on monolayer MoS₂", "family": "amorphous insulators on monolayer channels", "design": {"channel": "MoS2", "host": "Ga", "guest": "Nb", "share": 0.2, "nitrogen": 0}, "what": "one periodic stack of amorphous Ga₀.₈Nb₀.₂O₁.₇ and monolayer MoS₂, with two interfaces", "formula": "Ga40Mo12Nb10H8O89S24", "method": "A stack is periodic, with one perfect trigonal prismatic sheet of 12 formula units between the two faces of a film of the insulator. The film was melted and quenched alone by the learned potential PET-MAD, with every mass set to 25 u, and four hydrogens on each face, which extra anions balance (two H₂O in an oxide). Restraints kept it within 21 Å, the anions apart, and each hydrogen on an anion near its face. That potential, with D3's dispersion, laid the sheet on the film and set the stack's height. Then r²SCAN+rVV10 relaxed its atoms for up to about eight steps at Γ, and r²SCAN at one other k-point lined up the sheet and the film's middle by the potentials at their atoms. The insulator's edges are medians over 6 cells of the glass alone, which PET-MAD quenched and r²SCAN relaxed. They are from PBE0 with 1/ε∞ of exact exchange, in one snapshot of PET-MAD's zero-point and 300 K vibrations. The sheet is cut from the 2H crystal, as r²SCAN+rVV10 relaxes that. Its edges are the free sheet's in HSE06, each moved as spin–orbit coupling moves r²SCAN's. The code is our DFT code, but for the crystal, the spin–orbit shifts and the glass's ε∞, which are VASP's.", "check_against_measurements": {"summary": "This method failed its check, against 20 barriers for holes by photoemission on MoS₂ and WS₂ of one or more layers. A change of insulator was 1.31 eV off (root mean square), where 0.5 was allowed and predicting no change gives 1.28. The values were 1.0 eV off, and the worst, one each of TiO₂ and ZnO, 2.5 eV. Three changes of channel on silica were 0.95 eV off, against 0.57. Six conduction edges by internal photoemission were from 0.4 eV too low to 1.4 eV too high. These figures are from before hydrogen was tethered to the anions in the melt. The channel's gap, which the barrier for electrons subtracts, is unchecked, as are the density, the permittivity and the bonds.", "properties": {}}, "caveats": ["The barriers rest on the dipoles of the film's faces, which the potential and the assumed amount of hydrogen set, and the standard errors leave that out. The potential feels no long-range field, and nothing keeps a film unpolarised. So a stack's barriers are for the film's middle, between faces whose own can differ by 2 eV. An insulator that is grown on a sheet may meet it quite differently, and its screening of the sheet's gap isn't included.", "A stack has a gap if r²SCAN gives it over 0.3 eV at its one k-point. The others are averaged in, and the mean is unsound if they are the majority.", "By our own rule, a cell is partly crystallised if its cations' strongest Bragg peak is over half a perfect crystal's. Glassy ones have 0.15 to 0.4 of it, and some lie between.", "The hybrid's gaps of these glasses can miss those of real films by about 2 eV either way. Silica's is 9.9 eV against a measured 8.9 (Afanas'ev and Stesmans, 2000).", "The quick quench leaves defects in some films, such as molecules of water, or silicon with under four anions."], "this_stack": {"electron_barrier_ev": -0.206, "hole_barrier_ev": 3.523, "r2scan_gap_at_one_k_point_ev": 1.384}, "mean_of_all_stacks": {"electron_barrier_ev": 0.733, "hole_barrier_ev": 2.585, "percent_with_a_gap": 100.0}, "partly_crystallised": false, "strongest_bragg_peak_of_the_cations": 0.208, "closest_pair_across_without_hydrogen": {"atoms": "S–O", "angstrom": 2.95}, "hydrogens_on_no_anion": 0, "oxygens_with_two_or_more_hydrogens": 2, "quench_ps": 15.6, "structure_from_learned_potential": {"lattice_angstrom": [[11.0, 0.0, 0.0], [-5.5, 9.526, 0.0], [0.0, 0.0, 27.279]], "sites_fractional": [["Mo", 0.1722, 0.6779, 0.0493], ["S", 0.8389, 0.3454, 0.9928], ["S", 0.8395, 0.3464, 0.1065], ["Mo", 0.3385, 0.0108, 0.05], ["S", 0.0062, 0.6791, 0.9927], ["S", 0.007, 0.679, 0.1067], ["Mo", 0.1719, 0.1778, 0.0502], ["S", 0.8391, 0.8441, 0.9931], ["S", 0.8401, 0.846, 0.107], ["Mo", 0.3386, 0.5114, 0.0501], ["S", 0.0065, 0.1784, 0.9929], ["S", 0.0052, 0.1785, 0.1071], ["Mo", 0.5043, 0.8434, 0.0495], ["S", 0.1727, 0.5113, 0.9927], ["S", 0.1722, 0.5123, 0.1067], ["Mo", 0.5056, 0.3449, 0.0504], ["S", 0.1725, 0.0117, 0.9932], ["S", 0.1722, 0.0117, 0.1071], ["Mo", 0.6724, 0.6784, 0.0505], ["S", 0.3385, 0.3447, 0.9937], ["S", 0.3381, 0.3449, 0.1071], ["Mo", 0.84, 0.0116, 0.0497], ["S", 0.5057, 0.6769, 0.9931], ["S", 0.5046, 0.6784, 0.1071], ["Mo", 0.6725, 0.1786, 0.0499], ["S", 0.3386, 0.845, 0.9924], ["S", 0.3374, 0.8432, 0.1063], ["Mo", 0.8401, 0.5127, 0.0499], ["S", 0.5054, 0.1783, 0.9933], ["S", 0.5059, 0.1777, 0.1072], ["Mo", 0.0062, 0.8451, 0.05], ["S", 0.6732, 0.5132, 0.994], ["S", 0.6729, 0.512, 0.1075], ["Mo", 0.0059, 0.3452, 0.0498], ["S", 0.6723, 0.0115, 0.9928], ["S", 0.6723, 0.0105, 0.1058], ["Ga", 0.4047, 0.3215, 0.6034], ["Nb", 0.4204, 0.0158, 0.5807], ["Ga", 0.8057, 0.1775, 0.3764], ["O", 0.7244, 0.8235, 0.5442], ["Ga", 0.7532, 0.9173, 0.3236], ["Ga", 0.4506, 0.0948, 0.3128], ["Ga", 0.0959, 0.7435, 0.5683], ["Nb", 0.7951, 0.6845, 0.3722], ["O", 0.9334, 0.0134, 0.4814], ["O", 0.9803, 0.4575, 0.6945], ["O", 0.2826, 0.6486, 0.6458], ["O", 0.4027, 0.7084, 0.3729], ["Ga", 0.243, 0.8923, 0.4757], ["Ga", 0.0945, 0.7622, 0.7773], ["Nb", 0.6817, 0.7884, 0.7715], ["O", 0.8948, 0.631, 0.3327], ["O", 0.9804, 0.114, 0.7166], ["O", 0.3525, 0.1635, 0.8328], ["O", 0.3135, 0.4473, 0.3601], ["Ga", 0.7345, 0.4481, 0.5533], ["O", 0.8207, 0.3706, 0.5133], ["Ga", 0.4632, 0.6068, 0.3256], ["O", 0.0382, 0.6021, 0.614], ["O", 0.7253, 0.658, 0.7982], ["O", 0.5163, 0.5922, 0.7229], ["O", 0.6694, 0.9879, 0.3651], ["O", 0.5612, 0.0476, 0.8105], ["O", 0.2412, 0.1807, 0.6445], ["O", 0.0744, 0.8984, 0.8057], ["O", 0.4892, 0.1204, 0.6487], ["O", 0.4616, 0.4506, 0.2889], ["Ga", 0.752, 0.8663, 0.4777], ["Ga", 0.002, 0.4772, 0.4853], ["O", 0.393, 0.6765, 0.2771], ["O", 0.312, 0.086, 0.476], ["Ga", 0.5889, 0.0381, 0.6907], ["O", 0.4586, 0.2333, 0.3541], ["O", 0.8109, 0.1186, 0.5534], ["O", 0.8137, 0.6584, 0.6326], ["Nb", 0.6813, 0.1822, 0.4753], ["Ga", 0.4496, 0.8821, 0.7825], ["O", 0.3045, 0.6468, 0.8732], ["O", 0.3639, 0.1472, 0.5718], ["O", 0.6198, 0.1538, 0.2854], ["O", 0.3772, 0.6447, 0.5417], ["Ga", 0.9314, 0.6016, 0.6688], ["Ga", 0.1152, 0.4707, 0.6492], ["O", 0.5067, 0.8915, 0.5955], ["O", 0.8862, 0.9762, 0.6171], ["O", 0.6023, 0.7307, 0.6299], ["O", 0.3854, 0.9226, 0.3427], ["O", 0.2184, 0.4162, 0.6892], ["Ga", 0.4942, 0.8997, 0.3971], ["Ga", 0.3452, 0.3107, 0.3346], ["O", 0.3204, 0.5529, 0.4592], ["O", 0.1324, 0.1569, 0.4116], ["O", 0.2823, 0.8648, 0.5415], ["O", 0.9037, 0.903, 0.3507], ["O", 0.6296, 0.5094, 0.3774], ["O", 0.4148, 0.8932, 0.715], ["Ga", 0.0112, 0.447, 0.7609], ["O", 0.8319, 0.1851, 0.4454], ["O", 0.7612, 0.5113, 0.7089], ["O", 0.1311, 0.5864, 0.3409], ["Ga", 0.6241, 0.3446, 0.3893], ["O", 0.5681, 0.1092, 0.5336], ["O", 0.4982, 0.7456, 0.7937], ["O", 0.9303, 0.1679, 0.337], ["O", 0.4986, 0.9587, 0.1984], ["O", 0.1907, 0.1563, 0.312], ["O", 0.7941, 0.1931, 0.1964], ["O", 0.0326, 0.8668, 0.5626], ["O", 0.2492, 0.0302, 0.7327], ["O", 0.0778, 0.8871, 0.4593], ["O", 0.7853, 0.338, 0.3704], ["O", 0.0626, 0.6613, 0.5033], ["O", 0.3142, 0.066, 0.2657], ["Ga", 0.8475, 0.7787, 0.5792], ["Ga", 0.7742, 0.5327, 0.7774], ["O", 0.2544, 0.903, 0.6319], ["O", 0.3319, 0.4345, 0.5862], ["O", 0.3359, 0.8191, 0.445], ["O", 0.6536, 0.3612, 0.8055], ["Ga", 0.9867, 0.1405, 0.5757], ["O", 0.6081, 0.317, 0.4574], ["Ga", 0.0396, 0.0933, 0.352], ["Ga", 0.4331, 0.6888, 0.6058], ["Ga", 0.6815, 0.2133, 0.7858], ["O", 0.5577, 0.0842, 0.4259], ["Ga", 0.9235, 0.124, 0.7834], ["O", 0.2618, 0.7866, 0.8038], ["O", 0.8034, 0.947, 0.8057], ["Ga", 0.4148, 0.7356, 0.483], ["O", 0.0905, 0.7351, 0.7094], ["Ga", 0.4974, 0.3461, 0.8407], ["O", 0.5578, 0.3899, 0.902], ["O", 0.6545, 0.7213, 0.3339], ["Ga", 0.1591, 0.232, 0.6923], ["O", 0.0526, 0.4699, 0.4213], ["Ga", 0.821, 0.2428, 0.6041], ["Nb", 0.1244, 0.0913, 0.4733], ["O", 0.0859, 0.1631, 0.8138], ["O", 0.7367, 0.9546, 0.2608], ["Nb", 0.2692, 0.4297, 0.5204], ["Nb", 0.3467, 0.4757, 0.7578], ["Ga", 0.2573, 0.7811, 0.6779], ["Nb", 0.1997, 0.091, 0.7928], ["Ga", 0.8238, 0.9746, 0.6827], ["O", 0.3219, 0.3207, 0.4794], ["O", 0.7292, 0.0804, 0.6436], ["Nb", 0.2835, 0.7395, 0.3063], ["O", 0.5454, 0.3854, 0.5485], ["Ga", 0.922, 0.707, 0.4763], ["O", 0.1925, 0.4989, 0.778], ["O", 0.7816, 0.7968, 0.7095], ["Ga", 0.6417, 0.3338, 0.6725], ["Nb", 0.6685, 0.0673, 0.2347], ["Ga", 0.4488, 0.2632, 0.4972], ["O", 0.6567, 0.218, 0.7185], ["O", 0.5906, 0.8667, 0.4617], ["O", 0.2323, 0.8057, 0.2561], ["O", 0.5357, 0.4125, 0.6531], ["O", 0.8779, 0.2672, 0.7864], ["O", 0.8119, 0.6284, 0.5327], ["O", 0.0944, 0.4097, 0.5224], ["O", 0.7509, 0.361, 0.6134], ["O", 0.1374, 0.1967, 0.5372], ["Ga", 0.2985, 0.0625, 0.6699], ["Ga", 0.955, 0.5227, 0.3728], ["Ga", 0.2378, 0.5378, 0.3968], ["O", 0.6812, 0.9575, 0.7255], ["O", 0.8886, 0.5971, 0.4212], ["O", 0.2823, 0.2769, 0.7463], ["O", 0.0086, 0.2965, 0.6163], ["Ga", 0.6511, 0.6219, 0.6707], ["O", 0.9584, 0.5726, 0.7903], ["O", 0.7887, 0.7479, 0.4419], ["O", 0.4234, 0.4527, 0.8147], ["Ga", 0.6966, 0.9388, 0.5886], ["H", 0.4092, 0.8849, 0.2106], ["H", 0.5534, 0.4617, 0.2842], ["H", 0.2423, 0.0926, 0.2834], ["H", 0.266, 0.9637, 0.2564], ["H", 0.389, 0.6622, 0.8564], ["H", 0.4836, 0.382, 0.9228], ["H", 0.2557, 0.7216, 0.8307], ["H", 0.2437, 0.5464, 0.8717]]}, "structure_after_r2scan": {"lattice_angstrom": [[11.0, 0.0, 0.0], [-5.5, 9.526, 0.0], [0.0, 0.0, 27.279]], "sites_fractional": [["Mo", 0.1855, 0.691, 0.0497], ["S", 0.8523, 0.358, 0.993], ["S", 0.8532, 0.3589, 0.1073], ["Mo", 0.3528, 0.0247, 0.0505], ["S", 0.0188, 0.6915, 0.9928], ["S", 0.0201, 0.6915, 0.1075], ["Mo", 0.1857, 0.191, 0.0504], ["S", 0.8522, 0.8574, 0.9933], ["S", 0.8534, 0.8588, 0.1079], ["Mo", 0.3527, 0.5249, 0.0504], ["S", 0.0193, 0.191, 0.993], ["S", 0.019, 0.1913, 0.1077], ["Mo", 0.5189, 0.8576, 0.0501], ["S", 0.1857, 0.5237, 0.9928], ["S", 0.1855, 0.5247, 0.1073], ["Mo", 0.52, 0.358, 0.0508], ["S", 0.1862, 0.0246, 0.9932], ["S", 0.1859, 0.0246, 0.1077], ["Mo", 0.6861, 0.6918, 0.051], ["S", 0.3531, 0.3581, 0.9935], ["S", 0.3524, 0.358, 0.1077], ["Mo", 0.8529, 0.0247, 0.0502], ["S", 0.5198, 0.6911, 0.9931], ["S", 0.5185, 0.6916, 0.1079], ["Mo", 0.6862, 0.1915, 0.0505], ["S", 0.3527, 0.8586, 0.9928], ["S", 0.351, 0.8562, 0.1069], ["Mo", 0.8532, 0.5251, 0.0504], ["S", 0.5195, 0.1913, 0.9935], ["S", 0.5198, 0.1911, 0.108], ["Mo", 0.0195, 0.858, 0.0504], ["S", 0.6871, 0.5264, 0.9942], ["S", 0.6867, 0.5248, 0.1082], ["Mo", 0.019, 0.3576, 0.0502], ["S", 0.686, 0.0248, 0.993], ["S", 0.6859, 0.0237, 0.1071], ["Ga", 0.3981, 0.3155, 0.6027], ["Nb", 0.4202, 0.0111, 0.5802], ["Ga", 0.7977, 0.1763, 0.3742], ["O", 0.7176, 0.8218, 0.5443], ["Ga", 0.7515, 0.9171, 0.3228], ["Ga", 0.4523, 0.0961, 0.3139], ["Ga", 0.0955, 0.7434, 0.5699], ["Nb", 0.7957, 0.6885, 0.3728], ["O", 0.932, 0.0144, 0.4849], ["O", 0.9763, 0.4497, 0.6943], ["O", 0.2816, 0.6429, 0.646], ["O", 0.4018, 0.7075, 0.3742], ["Ga", 0.244, 0.8967, 0.4757], ["Ga", 0.0871, 0.7528, 0.7767], ["Nb", 0.6726, 0.7749, 0.7692], ["O", 0.8929, 0.6312, 0.3336], ["O", 0.9746, 0.1056, 0.7169], ["O", 0.3485, 0.1546, 0.8308], ["O", 0.3121, 0.4477, 0.3607], ["Ga", 0.7307, 0.4457, 0.5536], ["O", 0.8142, 0.3675, 0.5126], ["Ga", 0.4628, 0.6089, 0.3267], ["O", 0.0371, 0.5974, 0.6142], ["O", 0.7191, 0.6485, 0.7974], ["O", 0.5157, 0.5826, 0.7224], ["O", 0.6671, 0.9842, 0.3655], ["O", 0.5586, 0.0335, 0.8079], ["O", 0.2337, 0.176, 0.6438], ["O", 0.0685, 0.8905, 0.8041], ["O", 0.4811, 0.1073, 0.6488], ["O", 0.4545, 0.4524, 0.2882], ["Ga", 0.7499, 0.8689, 0.4781], ["Ga", 0.9975, 0.4755, 0.4861], ["O", 0.3963, 0.6832, 0.2783], ["O", 0.3118, 0.0896, 0.4771], ["Ga", 0.5823, 0.0265, 0.6893], ["O", 0.4579, 0.2367, 0.3534], ["O", 0.8141, 0.1191, 0.5536], ["O", 0.81, 0.6479, 0.6316], ["Nb", 0.6763, 0.1815, 0.4736], ["Ga", 0.4396, 0.8683, 0.7813], ["O", 0.3009, 0.6474, 0.8741], ["O", 0.3611, 0.1397, 0.5741], ["O", 0.6276, 0.1559, 0.2922], ["O", 0.3742, 0.6431, 0.5416], ["Ga", 0.927, 0.5926, 0.6685], ["Ga", 0.1146, 0.4661, 0.6497], ["O", 0.503, 0.8833, 0.5973], ["O", 0.8821, 0.9702, 0.617], ["O", 0.6014, 0.7164, 0.6288], ["O", 0.3823, 0.9221, 0.3429], ["O", 0.2172, 0.4111, 0.6897], ["Ga", 0.4917, 0.8991, 0.3969], ["Ga", 0.3421, 0.3119, 0.3338], ["O", 0.3135, 0.5524, 0.4597], ["O", 0.1255, 0.1556, 0.4129], ["O", 0.2797, 0.8615, 0.5409], ["O", 0.902, 0.9041, 0.3514], ["O", 0.627, 0.5144, 0.3787], ["O", 0.4059, 0.8867, 0.7145], ["Ga", 0.0041, 0.4379, 0.7609], ["O", 0.8234, 0.1791, 0.4441], ["O", 0.7551, 0.5014, 0.7083], ["O", 0.1311, 0.5876, 0.3425], ["Ga", 0.6237, 0.35, 0.3874], ["O", 0.5657, 0.0988, 0.5324], ["O", 0.4845, 0.7279, 0.7893], ["O", 0.9283, 0.1694, 0.3373], ["O", 0.5017, 0.9776, 0.2026], ["O", 0.1891, 0.1548, 0.3128], ["O", 0.7994, 0.2123, 0.202], ["O", 0.0227, 0.8585, 0.5626], ["O", 0.2377, 0.025, 0.7302], ["O", 0.0775, 0.8898, 0.4609], ["O", 0.7849, 0.3415, 0.3718], ["O", 0.0546, 0.6572, 0.5052], ["O", 0.3209, 0.0707, 0.2646], ["Ga", 0.8366, 0.7706, 0.5793], ["Ga", 0.7663, 0.522, 0.7771], ["O", 0.2448, 0.893, 0.6302], ["O", 0.3346, 0.4381, 0.5865], ["O", 0.3326, 0.8194, 0.4449], ["O", 0.6437, 0.3492, 0.8035], ["Ga", 0.987, 0.1372, 0.5763], ["O", 0.607, 0.3194, 0.4555], ["Ga", 0.0376, 0.095, 0.3521], ["Ga", 0.4324, 0.6784, 0.6061], ["Ga", 0.6736, 0.2029, 0.7851], ["O", 0.5511, 0.0842, 0.4242], ["Ga", 0.9176, 0.1156, 0.784], ["O", 0.2537, 0.7767, 0.8035], ["O", 0.79, 0.9378, 0.8026], ["Ga", 0.4115, 0.7361, 0.4831], ["O", 0.0846, 0.7278, 0.7086], ["Ga", 0.4899, 0.3376, 0.8405], ["O", 0.5651, 0.393, 0.8991], ["O", 0.6543, 0.7224, 0.3333], ["Ga", 0.1547, 0.2257, 0.6932], ["O", 0.0485, 0.4687, 0.4224], ["Ga", 0.8218, 0.2414, 0.6045], ["Nb", 0.1223, 0.0922, 0.4743], ["O", 0.0782, 0.1521, 0.8145], ["O", 0.7433, 0.9617, 0.2603], ["Nb", 0.2657, 0.431, 0.5204], ["Nb", 0.3425, 0.473, 0.7579], ["Ga", 0.2513, 0.7739, 0.6767], ["Nb", 0.1936, 0.0837, 0.7918], ["Ga", 0.8225, 0.9612, 0.6825], ["O", 0.3185, 0.3233, 0.4786], ["O", 0.7247, 0.0791, 0.6424], ["Nb", 0.2812, 0.7409, 0.3062], ["O", 0.54, 0.377, 0.5482], ["Ga", 0.9201, 0.7086, 0.4777], ["O", 0.1851, 0.4908, 0.7775], ["O", 0.782, 0.7853, 0.7094], ["Ga", 0.6364, 0.3235, 0.6722], ["Nb", 0.6753, 0.0779, 0.2373], ["Ga", 0.4493, 0.2707, 0.4935], ["O", 0.6512, 0.2067, 0.7175], ["O", 0.5875, 0.8676, 0.462], ["O", 0.2264, 0.8041, 0.257], ["O", 0.5298, 0.4008, 0.6526], ["O", 0.8705, 0.2577, 0.7854], ["O", 0.7985, 0.6233, 0.5314], ["O", 0.0888, 0.4055, 0.5229], ["O", 0.7469, 0.3558, 0.613], ["O", 0.1406, 0.1983, 0.5387], ["Ga", 0.2891, 0.0541, 0.6674], ["Ga", 0.955, 0.5254, 0.3736], ["Ga", 0.2337, 0.5375, 0.3966], ["O", 0.6679, 0.9338, 0.7197], ["O", 0.8914, 0.6045, 0.4214], ["O", 0.2751, 0.2716, 0.7475], ["O", 0.0083, 0.2926, 0.6171], ["Ga", 0.6476, 0.6094, 0.6705], ["O", 0.9507, 0.5632, 0.7892], ["O", 0.7903, 0.7532, 0.4424], ["O", 0.4168, 0.4449, 0.8143], ["Ga", 0.6947, 0.9413, 0.588], ["H", 0.4201, 0.8865, 0.208], ["H", 0.5409, 0.4619, 0.276], ["H", 0.2474, 0.0921, 0.2807], ["H", 0.2731, 0.9702, 0.2536], ["H", 0.3771, 0.6424, 0.8581], ["H", 0.5016, 0.3988, 0.9221], ["H", 0.2486, 0.7138, 0.8312], ["H", 0.2361, 0.5528, 0.8845]]}, "definitions": "The barrier for holes is the channel's valence edge less the insulator's, and that for electrons is the insulator's conduction edge less the channel's. By our own rule, the glass's valence edge passes over one filled level for every 20 anions, which in oxides usually puts it 0.2 to 0.7 eV under the highest, and with nitrogen can put it further. Its conduction edge passes over up to as many empty levels that are spread over fewer than ten atoms.", "run_times": ["r²SCAN and HSE06 on the channel in our DFT code, 2 runs (3 to 12 atoms): 8 to 30 s each on 16 vCPUs (AMD EPYC, Intel Xeon).", "melt, quench and vibrations of the glass with PET-MAD, 6 runs (119 atoms): 2,538 to 2,994 s each on 4 vCPUs (AMD EPYC).", "r²SCAN relaxation of the glass in our DFT code, 6 runs (119 atoms): 226 to 784 s each on 16 vCPUs (AMD EPYC).", "levels of the glass in our DFT code, once with HSE06 and twice with dielectric-dependent PBE0, 6 runs (119 atoms): 378 to 863 s each on 16 vCPUs (AMD EPYC, Intel Xeon).", "melt and quench of the film with PET-MAD, 16 runs (147 atoms): 2,465 to 3,676 s each on 4 vCPUs (AMD EPYC).", "relaxation of the sheet on the film with PET-MAD and D3, 16 runs (183 atoms): 520 to 2,591 s each on 4 vCPUs (AMD EPYC).", "r²SCAN+rVV10 relaxation of the stack in our DFT code, 16 runs (183 atoms): 68 to 281 s each on 16 vCPUs (AMD EPYC, Intel Xeon)."]}